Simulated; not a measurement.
{"formula": "HfTe3", "space_group": "P2_1/m", "property": "dilute substitutional solute", "of": {"solute": "Cu"}, "method": {"name": "r²SCAN+rVV10 supercell, relaxed in a fixed cell and corrected for its strain", "program": "dft", "known_error": "In pure non-magnetic metals, plain r²SCAN missed 22 measured heats of solution by 0.13 eV on average and up to 0.5, 32 changes of volume by 0.6 Å³ and up to 3.8, with transition metals' the worst, and 18 bindings with a vacancy by 0.07 eV and up to 0.2, and all three heats at saturation were 0.3 to 0.7 eV too high; no compound was checked."}, "notes": ["One atom of Cu took the place of one of Te or Hf in a supercell of 48 atoms that repeats every 11.0 Å, and the atoms were relaxed in the fixed cell. Each of four unlike sites was calculated.", "An element's sites are numbered in the order in which the structure lists them.", "The values leave out spin–orbit coupling."], "values": {"replaces": "Te", "site": ["Te", "2e", 0.5927, 0.25, 0.8346], "heat_of_solution_from_its_element_eV": 0.54, "chemical_potential_of_the_replaced_atom_for_that_heat_from_its_element_eV": -0.03, "heat_of_solution_at_saturation_eV": 0.7, "change_of_volume_Å3_per_solute_atom": 2.7}, "structure": {"cell": {"a": 5.891, "b": 3.918, "c": 10.19, "beta": 98.04}, "sites": [["Hf", "2e", 0.2103, 0.25, 0.3334], ["Te", "2e", 0.0718, 0.25, 0.8291], ["Te", "2e", 0.5927, 0.25, 0.8346], ["Te", "2e", 0.7367, 0.25, 0.4487]], "relaxed_in": "r²SCAN+rVV10", "starting_structure": "a calculated one from the Materials Project"}, "ground_state": {"method": "r²SCAN+rVV10", "program": "dft", "energy_above_hull_meV_per_atom": 13, "magnetic_order": "none"}, "notes_on_the_results": {"notes": ["Its heat of solution on Te2 is 0.54 eV, counted from fcc Cu (space group Fm-3m). That is for the growth of the host that favours the solute most, with a chemical potential, counted from the element at 0 K, of −0.03 eV for Te, in equilibrium with solid HfTe₅ from the Materials Project and solid HfTe₂ from the Materials Project. The heat would be 0.54 eV on Te1, 1.17 eV on Hf and 2.65 eV on Te3, in the growth that favours each. At saturation the heat on Te2 is 0.70 eV, with chemical potentials, counted from the elements at 0 K, of −0.16 eV for Cu and −0.03 eV for Te, in equilibrium with solid HfTe₅ from the Materials Project and solid Cu₂HfTe₃ from the Materials Project. The higher the heat at saturation, the less dissolves.", "With the Cu on Te2, relaxing moves the nearest atoms: 2 Te by between 1.63 Å inwards and 0.05 Å outwards; 2 Hf by 0.22 Å outwards. The Cu ends 1.98 Å off the site, and as nearest neighbours has 4 Te at 2.54 to 2.70 Å and 2 Hf at 2.82 Å. By the cell's stress and the host's bulk modulus, each atom of Cu would swell the crystal by 2.7 Å³, or 9% of a mean atom's volume. The Cu has next to no moment.", "On Te1 the Cu would change the volume by +2.9 Å³, ends 1.94 Å off the site, and has 4 Te at 2.54 to 2.69 Å and 2 Hf at 2.82 Å. On Hf it would change the volume by +5.1 Å³, ends 0.89 Å off the site, and has 5 Te at 2.62 to 2.66 Å. On Te3 it would change the volume by −3.2 Å³, and has 4 Hf at 2.83 to 3.34 Å.", "No site between the atoms was calculated. Each cell was relaxed again after the Cu had been pushed 0.3 Å off its place, so that no symmetry could hold it. That gained no more than 0.02 eV. A lower form may still have been missed. Zero-point motion and the entropy of vibrations are left out."]}, "run_times": {"this_property": ["Choice of a supercell: 2 s on 16 vCPUs (AMD EPYC).", "r²SCAN+rVV10 single point (8 atoms, 720 k-points): 20 s on 16 vCPUs (AMD EPYC).", "r²SCAN+rVV10 single point, 10 runs: from 19 s (8 atoms, 720 k-points) to 4.1 min (48 atoms, 120 k-points) on 16 vCPUs (AMD EPYC), summing to 19 min.", "r²SCAN+rVV10 relaxation in a fixed cell, 12 runs (48 atoms, 16 k-points): from 53 s (5 steps) to 3.3 min (15 steps) on 16 vCPUs (AMD EPYC), summing to 21 min.", "Together these used 11 vCPU-hours.", "Its runs, timed or not, include those on the perfect crystal, but not any shared ones behind its elements' energies and its competing phases."]}}